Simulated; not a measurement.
{"formula": "Cs2O", "space_group": "R-3m", "property": "point defect", "of": {"defect": "O vacancy"}, "method": {"name": "r²SCAN+rVV10 supercell at one k-point, searched from several starting structures in PBEsol, corrected for its size, and set against HSE06's band edges", "program": "VASP 6.6.1, with our DFT code for the band edges and the permittivity, and pydefect 0.10.1 for the correction", "known_error": "Seven anion vacancies' levels were 0.6 eV from measured ones on average; formation energies were 0.5 eV off for Schottky and Frenkel pairs, nearly all in halides, and a like calculation of neutral oxygen vacancies was 0.8 eV off."}, "notes": ["Charges from +2 to 0 were calculated, in a supercell of 48 atoms whose images lie 11.5 Å apart. There, at one mean-value k-point, away from Γ, VASP relaxed five defect structures with PBEsol, and then, with r²SCAN+rVV10, the best at each charge that the defect held. A relaxation stops, often at its first step in the second functional, once it is predicted to gain under 4 meV more in the first or 8 meV in the second, and that gain is counted. One that runs out of steps may have up to 50 meV left. The size correction (after Kumagai and Oba) uses a static permittivity of 5.5 to 13.6 by axis.", "The remaining notes are on the crystal's structure and ground state.", "The gap in r²SCAN+rVV10 is typically 20 to 30% too narrow, by our tests."], "caution": "Some of these results are doubtful; see the notes after them.", "structure": {"cell": {"a": 4.132, "c": 19.421}, "sites": [["Cs", "6c", 0, 0, 0.2553], ["O", "3a", 0, 0, 0]], "relaxed_in": "r²SCAN+rVV10", "starting_structure": "a measured one from the Crystallography Open Database"}, "values": {"host_band_gap_eV": 2.26, "stable_charges": [2, 1, 0], "further_charges_may_be_stable": true, "transition_levels": [{"charges": "+2/+1", "above_valence_band_eV": 1.21, "below_conduction_band_eV": 1.06}, {"charges": "+1/0", "above_valence_band_eV": null, "below_conduction_band_eV": null}], "formation_energy_with_fermi_level_at_valence_band_top_eV": {"+2": -2.55, "+1": -1.35, "0": null}, "formation_energy_with_fermi_level_in_mid_gap_eV": -0.29, "growth_for_these_energies": {"favours_the_defect": "most", "chemical_potentials_from_elements_at_0_K_eV": {"O": -3.41}, "in_equilibrium_with": ["solid Cs₁₁O₃ from the Materials Project"]}, "opposite_growth": {"chemical_potentials_from_elements_at_0_K_eV": {"O": -1.31}, "in_equilibrium_with": ["solid Cs₂O₂ from the Materials Project"], "adds_to_formation_energy_eV": 2.1}, "unpaired_electrons": {"+2": 0, "+1": 1}, "capture_of_a_carrier": {"charge_before": 1, "captures": "hole", "zero_phonon_line_eV": 1.2, "relaxation_energy_eV": 0.32, "mean_phonon_energy_meV": 28, "huang_rhys_factor": 11.5, "classical_barrier_to_nonradiative_capture_eV": 0.62, "emission_peak_if_radiative_eV": 0.89, "emission_width_at_300_K_eV": 0.32}}, "ground_state": {"method": "r²SCAN+rVV10", "program": "our DFT code", "energy_above_hull_meV_per_atom": 0, "magnetic_order": "none"}, "notes_on_the_results": {"notes": ["Aligned by the mean electrostatic potential, HSE06's valence-band top lies 0.58 eV below r²SCAN+rVV10's, and its conduction-band bottom 0.12 eV above r²SCAN+rVV10's, whose gap is 1.57 eV with the supercell's settings. Unless it is said below, a deep level stays put while those edges move, so its depth changes by that edge's shift.", "The level (+1/0) isn't given: a further electron may well be held like the one before it, but this method can't show how deeply. It isn't known whether the defect can turn negative.", "At a charge of +2, its 6 nearest Cs (at first 2.83 Å away) move about 0.2 Å outwards. At a charge of +1, with one unpaired electron and 69% of the atoms' spin on six Cs, its 6 nearest Cs (at first 2.83 Å away) move about 0.2 Å outwards.", "At a charge of +1 the defect can capture a hole from the valence-band top, which frees 1.20 eV. The atoms then move, by 1.7 amu^½ Å in mass-weighted distance, and give 0.32 eV to phonons, so the emission peaks at 0.89 eV. Of that relaxation, 0.20 eV is the correction for the cell's size, mostly for the ions' polarisation beyond it. The motion and its forces are only those within the cell. By the forces that set off that motion, the phonons' mean energy is 28 meV, and so the Huang–Rhys factor is 11. That makes the band 0.22 eV wide at half its height in the cold, and 0.32 eV at 300 K. The two states' parabolas cross 0.62 eV up, which is the classical barrier to capture without light. Any error in HSE06's gap passes into these energies. Stiff modes rule the phonons' mean energy, so the Huang–Rhys factor is a lower bound. The hole is taken from its band's edge, though by this method it first traps itself in this crystal, by 0.23 eV, which would lower the zero-phonon line by as much. In our tests in GaN, this method's emission peaks were 0.15 to 0.9 eV too low.", "These further numbers aren't settled. By r²SCAN+rVV10's own states, at +2, +1 and 0, (+1/0) lies 0.12 eV inside the conduction band. A carrier in a wide orbital is counted from its band edge there, and moves with it from r²SCAN to HSE06. The energy of so spread an electron depends on the cell. At its one k-point, the perfect crystal's lowest empty level lies 0.45 eV above the conduction-band bottom.", "These numbers aren't settled, and are only for information. With the Fermi level at the valence-band top, the formation energy came out at 0.87 eV or less at a charge of 0. A bound isn't a run's energy, but that of the next charge with a weakly bound carrier added.", "O₂ is taken as no richer than at 1000 K and 1 bar, and all else is at 0 K. With the Fermi level less than 1.35 eV above the valence-band top its energy is below zero, so it would form until it had pushed the Fermi level back."]}, "run_times": {"this_property": ["Our DFT code, r²SCAN single point, 2 runs (3 atoms): 4 s (108 k-points) and 6 s (500 k-points) on 4 vCPUs (AMD EPYC).", "Our DFT code, r²SCAN single point with band energies, 3 runs (3 atoms, 108 k-points): from 4 s (bands at 11 k-points) to 5 s (bands at 19 k-points) on 4 vCPUs (AMD EPYC), summing to 14 s.", "Our DFT code, HSE06 single point with band energies (3 atoms, 108 k-points, bands at 1 k-point): 6 s on 16 vCPUs (AMD EPYC).", "Our DFT code, r²SCAN single point with band energies (3 atoms, 196 k-points, bands at 4 k-points): 3 s on 4 vCPUs (AMD EPYC 9R45).", "Our DFT code, r²SCAN DFPT Γ-point phonons, permittivity and Born charges with their ground state (3 atoms, 196 k-points, further k-points of its own for the field's response): 29 s on 4 vCPUs (Intel Xeon Platinum 8488C).", "pydefect, finite-size charge corrections, 7 runs: 2 to 3 s each on 4 vCPUs, summing to 16 s.", "Its runs, timed or not, include those on the perfect crystal, and any on an element, but not those behind its hull of competing phases."]}}